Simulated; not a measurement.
{"property": "charge levels of a point defect", "host": "zinc-blende InP", "formula": "InP", "space_group": "F-43m", "defect": "Ga on a site of P", "symbol": "Ga_P", "method": "The defects' values and the gaps are calculated by DFT, and not measured. The main ones are the hybrid HSE06's, with r²SCAN's beside them where those were obtained. The program is the DFT code, a plane-wave PAW code, at 420 eV, with one mean-value k-point in each supercell. In every functional the cell is held at r²SCAN's lattice, and the host's sites and the distances between them are r²SCAN's. At each charge r²SCAN relaxed many starts in the small cell (sites, bonds made or broken, spins and random moves), and the best of those in the main cell. HSE06 then relaxed the best few at the charges that might be stable, with further starts where a carrier might settle on one atom. In the main cell the lowest states' energies add r²SCAN's change from that k-point to a 2×2×2 mesh. Charged cells have Kumagai and Oba's correction (Phys. Rev. B 89, 195205), by our own code, with the static permittivity. Band edges are the perfect crystal's in the same functional, a hybrid's from a coarse mesh plus r²SCAN's change to a fine one, and they aren't shifted to the measured gap. As a check of the size, r²SCAN's lowest structures were relaxed again in the large cell. There is no spin–orbit coupling, dispersion term or vibrational energy. Each run's spin is collinear and fixed. Open shells with no net spin were tried only on dangling bonds in a covalent crystal, or where some moments had turned over by themselves. Holes on separate anions were mostly tried only with parallel spins, so their net spin is undecided.", "known_error": "Against 60 measured levels of pairs, most of them in Si and none a deep one in an oxide, this method's HSE06 missed by 0.09 eV on average and by at most 0.42, so close levels or spins may be in the wrong order, and 14 of the 60 came out metastable or at or beyond a band's edge. Against 18 measured binding energies HSE06 missed by 0.21 eV on average and by at most 0.74, nearly always binding too strongly. Other functionals' values weren't checked against measurements. Levels in wide-gap oxides and nitrides are probably less sure, since they move with the share of exact exchange. The large cell moved about 95% of r²SCAN's levels and bindings by 0.09 eV or less, though it tends to move a layered host's further. Searching 61 defects again, with three times the random moves, found a lower state in HSE06 for 5 of them, by 0.2 to 0.5 eV, and at 7 of 183 stable charges.", "definitions": "Each charge has the lowest sites, shape and spin that were found for it, so a level may join states on unlike sites. Levels are thermodynamic. Stable charges, structures and unlabelled values are HSE06's. A level at or just beyond an edge is of a localised state, and may lie inside the real gap, above all where HSE06's is too narrow. Another functional's values are for the same charges, from its own valence band, and may lie outside its own gap. They're left out where no such state was obtained in it, or its lowest isn't counted. A state isn't counted if a carrier has over 30% of its weight spread on the far half of the atoms, so shallow, hydrogen-like levels are missing, and such a donor or acceptor shows as charged across the gap. Nor is one in which the host breaks down at an extreme charge, by joining its anions with more holes than the parts bring or by further atoms leaving their sites, though most that have a milder charge's shape do count, as do most pairs with v_O at +2. Such states weren't searched in full. A state's energy is its cell's less the perfect cell's, with its electrons exchanged at the valence band's top and no reservoir for its atoms. Its nearest atoms are in Å from its middle. An atom's moment is the spin in its share of the cell, which can be a neighbour's dangling bond's. A small v is a vacancy.", "notes_with_values_in_HSE06_unless_they_name_another_method": ["Some of these results are doubtful; see the notes after them."], "band_gap_eV": {"HSE06": 1.35, "r2SCAN": 1.03}, "stable_charges_in_HSE06": [4, 1, 0, -1, -2], "charge_transition_levels": [{"transition": "(+4/+1)", "above_valence_band_eV": {"HSE06": 0.06, "r2SCAN": -0.25, "r2SCAN_in_the_large_cell": -0.25}, "below_conduction_band_in_HSE06_eV": 1.29}, {"transition": "(+1/0)", "above_valence_band_eV": {"HSE06": 0.53, "r2SCAN": 0.27, "r2SCAN_in_the_large_cell": 0.26}, "below_conduction_band_in_HSE06_eV": 0.83}, {"transition": "(0/-1)", "above_valence_band_eV": {"HSE06": 0.77, "r2SCAN": 0.54, "r2SCAN_in_the_large_cell": 0.55}, "below_conduction_band_in_HSE06_eV": 0.58}, {"transition": "(-1/-2)", "above_valence_band_eV": {"HSE06": 1.07, "r2SCAN": 0.85, "r2SCAN_in_the_large_cell": 0.86}, "below_conduction_band_in_HSE06_eV": 0.28}], "levels_of_metastable_charges_between": [{"transition": "(+4/+3)", "above_valence_band_eV": {"HSE06": 0.31, "r2SCAN": -0.21}, "below_conduction_band_in_HSE06_eV": 1.04}, {"transition": "(+2/+1)", "above_valence_band_eV": {"HSE06": 0.04, "r2SCAN": -0.19, "r2SCAN_in_the_large_cell": -0.16}, "below_conduction_band_in_HSE06_eV": 1.32}], "states": [{"method": "HSE06, with r²SCAN's change to the finer mesh in its energy", "charge": 4, "stable_for_fermi_levels_eV": [0.0, 0.06], "net_spin_μB": 0, "structure": "One Ga lies between the sites, with 3 P at 2.72 Å and 6 In at 3.12 to 3.41 Å. A 4-fold site of P is empty, 2.08 Å from the Ga.", "energy_eV": {"HSE06": -3025.27}, "of_which_Kumagai_Oba_correction_eV": 1.385, "nearest_atoms": ["Ga -0.60 0.60 -0.60", "P 0.54 2.35 -2.35", "P -2.35 -0.54 -2.35", "P -2.35 2.35 0.54", "In -1.15 -2.42 -1.15", "In 2.42 1.15 -1.15", "In -1.15 1.15 2.42", "In 2.41 -2.41 2.41", "In -0.87 0.87 -3.98", "In -3.98 0.88 -0.87", "In -0.87 3.98 -0.87"]}, {"method": "HSE06, with r²SCAN's change to the finer mesh in its energy", "charge": 3, "stable_for_fermi_levels_eV": null, "net_spin_μB": 1, "structure": "One Ga lies between the sites, with 3 P at 2.64 to 3.21 Å and 3 In at 2.79 to 3.03 Å. A 4-fold site of P is empty, 1.56 Å from the Ga. Its largest moments, in μB, are 0.28 on Ga, 0.14 on In and 0.14 on In.", "energy_eV": {"HSE06": -3024.956}, "of_which_Kumagai_Oba_correction_eV": 0.778}, {"method": "HSE06, with r²SCAN's change to the finer mesh in its energy", "charge": 2, "stable_for_fermi_levels_eV": null, "net_spin_μB": 2, "structure": "One Ga lies 0.44 Å from a 4-fold site of P, with 4 In at 2.75 to 3.50 Å. Its largest moments, in μB, are 0.70 on Ga, 0.17 on In, 0.16 on In and 0.16 on In.", "energy_eV": {"HSE06": -3025.111}, "of_which_Kumagai_Oba_correction_eV": 0.353}, {"method": "HSE06, with r²SCAN's change to the finer mesh in its energy", "charge": 1, "stable_for_fermi_levels_eV": [0.06, 0.53], "net_spin_μB": 3, "structure": "One Ga lies on a 4-fold site of P, with 4 In at 2.75 to 2.77 Å. Its largest moments, in μB, are 1.02 on Ga, 0.21 on In, 0.20 on In, 0.20 on In and 0.20 on In.", "energy_eV": {"HSE06": -3025.075}, "of_which_Kumagai_Oba_correction_eV": 0.089, "nearest_atoms": ["Ga 0.00 0.00 0.00", "In 1.59 1.59 -1.59", "In -1.59 1.59 1.60", "In -1.59 -1.60 -1.59", "In 1.60 -1.60 1.60"], "next_state_found": {"method": "HSE06, with r²SCAN's change to the finer mesh in its energy", "higher_by_eV": {"HSE06": 0.16}, "net_spin_μB": 1, "structure": "One Ga lies 0.31 Å from a 4-fold site of P, with 4 In at 2.57 to 3.30 Å. Its largest moments, in μB, are 0.32 on Ga, 0.13 on In and 0.13 on In."}}, {"method": "HSE06, with r²SCAN's change to the finer mesh in its energy", "charge": 0, "stable_for_fermi_levels_eV": [0.53, 0.77], "net_spin_μB": 2, "structure": "One Ga lies on a 4-fold site of P, with 4 In at 2.55 to 2.70 Å. Its largest moments, in μB, are 0.63 on Ga, 0.19 on In, 0.19 on In and 0.18 on In.", "energy_eV": {"HSE06": -3024.549}, "of_which_Kumagai_Oba_correction_eV": 0, "nearest_atoms": ["Ga 0.00 0.00 0.00", "In 1.48 -1.47 1.48", "In -1.62 -1.42 -1.62", "In 1.42 1.62 -1.62", "In -1.63 1.62 1.42"], "next_state_found": {"method": "HSE06, with r²SCAN's change to the finer mesh in its energy", "higher_by_eV": {"HSE06": 0.07}, "net_spin_μB": 0, "structure": "One Ga lies on a 4-fold site of P, with 4 In at 2.56 to 3.21 Å."}}, {"method": "HSE06, with r²SCAN's change to the finer mesh in its energy", "charge": -1, "stable_for_fermi_levels_eV": [0.77, 1.07], "net_spin_μB": 1, "structure": "One Ga lies on a 4-fold site of P, with 4 In at 2.54 to 2.70 Å. Its largest moments, in μB, are 0.30 on Ga and 0.21 on In.", "energy_eV": {"HSE06": -3023.776}, "of_which_Kumagai_Oba_correction_eV": 0.083, "nearest_atoms": ["Ga 0.00 0.00 0.00", "In 1.52 -1.44 1.43", "In -1.40 1.59 1.42", "In -1.39 -1.42 -1.63", "In 1.50 1.56 -1.61"]}, {"method": "HSE06, with r²SCAN's change to the finer mesh in its energy", "charge": -2, "stable_for_fermi_levels_eV": [1.07, 1.35], "net_spin_μB": 0, "structure": "One Ga lies on a 4-fold site of P, with 4 In at 2.52 to 2.53 Å.", "energy_eV": {"HSE06": -3022.704}, "of_which_Kumagai_Oba_correction_eV": 0.339, "nearest_atoms": ["Ga 0.00 0.00 0.00", "In -1.45 -1.47 -1.45", "In 1.47 1.45 -1.45", "In -1.45 1.45 1.47", "In 1.46 -1.46 1.46"]}], "search": {"charges_tried": [-4, -3, -2, -1, 0, 1, 2, 3, 4, 5, 6], "r2SCAN_relaxations_in_the_small_cell": 496, "r2SCAN_relaxations_in_the_main_cell": 46, "HSE06_relaxations": 23}, "host_crystal": {"lattice": "relaxed in r²SCAN", "primitive_cell_Å": ["2.9536 -2.9536 0.0000", "-2.9536 0.0000 -2.9536", "2.9536 2.9536 0.0000"], "atoms_Å": ["In 0.0000 0.0000 0.0000", "P 1.4768 -1.4768 -1.4768"], "static_permittivity_in_r2SCAN_xx_yy_zz": [12.7, 12.7, 12.7], "supercells": {"small": {"atoms": 64, "nearest_image_Å": 11.8}, "main": {"atoms": 216, "nearest_image_Å": 17.7, "matrix": [[-3, -6, -3], [-3, 0, 3], [-3, 0, -3]], "k_point": [0.23, -0.23, -0.25]}, "large": {"atoms": 512, "nearest_image_Å": 23.6}}}, "notes_on_the_results": {"notes_with_values_in_HSE06_unless_they_name_another_method": ["Ga_P(+1) is metastable: in r²SCAN the same atoms are 0.13 eV lower as another defect, which isn't counted and wasn't itself searched. There: One In lies on a 4-fold site of P, with 1 Ga at 2.55 Å and 3 In at 2.85 to 3.01 Å. One Ga lies on a 4-fold site of In, with 3 P at 2.39 Å and 1 In at 2.55 Å. Those two atoms are 2.55 Å apart. Its largest moments, in μB, are 0.27 on In, 0.16 on In and 0.16 on In.", "Ga_P(0) has another spin within 0.1 eV, so its spin is undecided."]}, "run_times": ["search of many r²SCAN relaxations, four at a time, in the small cell, 11 runs (64 atoms): 311 to 2,263 s each on 16 vCPUs (AMD EPYC).", "r²SCAN relaxation, in the main cell, 47 runs: 4 to 18 s each on one H100.", "HSE06 band edges, in the primitive cell (2 atoms): 10 s on 32 vCPUs (AMD EPYC).", "r²SCAN band edges, in the primitive cell, 2 runs (2 atoms): 5 to 24 s each on 32 vCPUs (AMD EPYC).", "HSE06 relaxation, in the main cell, 24 runs: 12 to 88 s each on one H100.", "r²SCAN single point, in the main cell on 2×2×2 k-points, 28 runs: 8 to 18 s each on one H100.", "r²SCAN single point, in the main cell, 12 runs: 4 to 7 s each on one H100.", "r²SCAN relaxation, in the large cell, 8 runs: 12 to 53 s each on one H100."]}